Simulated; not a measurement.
{"material": "amorphous Ta₈₀Si₁₅Nb₅ oxide", "family": "optical oxide films and glasses", "design": {"base": "Ta", "second": "Si", "second_percent": 15, "third": "Nb", "third_percent": 5, "fourth": null, "fourth_percent": 0}, "nominal_atomic_percent": {"Nb": 1.46, "O": 70.8, "Si": 4.38, "Ta": 23.36}, "method": "One cell of this glass, which learned potentials quenched from the melt and DFT then relaxed. One cell's values scatter about the glass's. Springs kept the hot anions from pairing. So fast a quench leaves more disorder than a real glass has, and the composition may really crystallise or unmix. VASP then calculated the cells in r²SCAN+rVV10 at one k-point, without spin. A cell counts as relaxed if no force is over 0.15 eV/Å. A learned potential proposes how the ions follow a strain or a field, and directions in which it slides are pinned. That can leave one cell's modulus a fifth too high. The moduli are Voigt's averages, an upper bound. Neighbours are counted within 1.32 times the cation's usual distance to its three nearest anions, and their means are over the cations. The mean bond length averages each kind of bond's median. The formation energy is from the elements' crystals and molecules, whose runs had their own cutoff and k-meshes, with no correction. The electrons' responses are plain r²SCAN's. The spectrum is of independent electrons on a finer mesh, with the empty bands raised by HSE06's shift. Tauc's line is fitted where α is 30,000 to 200,000 per cm, and no gap is given where it ends well below the cells' lowest transitions. The index is at 633 nm, from ε∞ in a finite field, with that spectrum's dispersion.", "check_against_measurements": {"summary": "Against measurements on dense films and bulk glasses of oxides and oxynitrides, this method's mean error, and its root-mean-square error in a change, were: density 1% low and 5% (45 cases); Young's modulus 18% low and 21% (29 cases); index 1% high and 3% (34 cases); dielectric constant κ 3% low and 37% (76 cases); Tauc gap 13% low and 23% (31 cases, and 1 with no value). Over amorphous materials of all sorts, they were 1% high and 2% for 50 bond lengths, and 1% high and 13% for 53 coordination numbers. No formation energy or thermal conductivity was compared.", "properties": {"density": {"bar": "met", "least_change_taken_as_resolved": "12%"}, "Young's modulus": {"bar": "missed, with an error in a change of 21% (23% among films), against a bar of 11% and 64% for predicting no change", "least_change_taken_as_resolved": "26%"}, "refractive index": {"bar": "missed, with an error in a change of 4.1% among films, against a bar of 3.5% and 19% for predicting no change", "least_change_taken_as_resolved": "7%"}, "dielectric constant κ": {"bar": "missed, with an error in a change of 37% (45% among films), against a bar of 15% and 90% for predicting no change", "least_change_taken_as_resolved": "57%"}, "Tauc gap": {"bar": "missed, with an error in a change of 23%, against a bar of 9% and 39% for predicting no change", "least_change_taken_as_resolved": "26%"}, "mean bond length": {"bar": "missed, with an error in a change of 2.7% among films, against a bar of 2% and 22% for predicting no change", "least_change_taken_as_resolved": "4%"}, "mean coordination number": {"bar": "missed, with an error in a change of 13% (15% among films), against a bar of 10% and 69% for predicting no change", "least_change_taken_as_resolved": "17%"}}}, "atoms_in_the_cell": {"Nb": 2, "O": 73, "Si": 4, "Ta": 24}, "density_g_per_cm3": 6.647, "youngs_modulus_gpa": 100.719, "mean_coordination": 5.367, "mean_bond_length_angstrom": 1.92, "formation_energy_ev_per_atom": -3.009, "bulk_modulus_gpa": 72.744, "shear_modulus_gpa": 39.677, "failures": [], "structure_from_the_learned_potential": {"cubic_cell_side_angstrom": 11.406, "positions_angstrom": {"Nb": [[1.667, 1.419, 8.389], [9.806, 8.398, 8.158]], "O": [[0.781, 7.805, 4.753], [2.416, 6.592, 0.053], [1.931, 8.333, 9.804], [1.671, 9.007, 7.042], [0.263, 6.25, 2.56], [4.061, 5.151, 2.681], [2.002, 1.092, 6.467], [9.757, 10.295, 8.693], [11.266, 10.816, 2.47], [4.489, 7.526, 0.845], [6.407, 9.78, 8.417], [9.176, 1.166, 3.253], [4.872, 6.408, 4.866], [7.311, 2.353, 4.886], [0.71, 11.211, 11.122], [5.431, 1.941, 2.438], [1.683, 5.814, 8.513], [5.297, 4.031, 5.547], [5.35, 2.164, 10.767], [2.438, 0.204, 3.348], [6.434, 8.407, 10.629], [5.442, 10.483, 0.843], [0.459, 10.429, 5.084], [10.631, 5.603, 4.858], [2.176, 9.539, 1.246], [0.979, 1.825, 1.617], [9.612, 0.351, 0.607], [11.096, 6.916, 0.118], [11.234, 0.959, 8.51], [10.024, 8.125, 2.108], [6.801, 11.355, 3.564], [4.192, 10.256, 7.063], [2.386, 3.166, 8.11], [6.77, 9.973, 5.69], [3.881, 9.743, 10.221], [9.224, 10.023, 3.819], [9.828, 6.268, 7.493], [9.099, 1.259, 9.79], [0.526, 4.698, 10.513], [9.313, 5.565, 1.564], [0.354, 4.238, 6.882], [7.714, 3.516, 10.633], [8.015, 3.228, 1.883], [6.139, 3.432, 8.256], [10.451, 8.731, 6.414], [7.819, 9.652, 1.784], [2.522, 11.273, 8.792], [10.039, 9.48, 11.231], [5.854, 4.788, 0.717], [5.116, 1.31, 6.501], [7.139, 7.05, 1.477], [4.098, 4.566, 10.462], [6.465, 6.974, 7.012], [6.241, 5.874, 9.549], [1.909, 5.556, 4.264], [10.385, 2.956, 0.353], [7.271, 1.059, 0.969], [3.012, 3.012, 4.39], [2.991, 4.995, 6.449], [1.566, 2.114, 10.268], [7.646, 7.663, 4.604], [11.1, 7.687, 9.156], [5.763, 8.828, 3.026], [8.172, 7.885, 8.748], [6.981, 5.189, 3.551], [3.317, 0.714, 0.807], [7.421, 0.948, 7.472], [9.398, 3.003, 7.32], [7.997, 4.849, 5.993], [9.735, 0.444, 6.083], [0.209, 1.707, 4.349], [4.342, 7.953, 8.451], [2.391, 4.107, 1.003]], "Si": [[0.553, 8.994, 5.826], [10.483, 6.669, 1.562], [1.841, 4.573, 7.481], [0.516, 6.322, 4.148]], "Ta": [[6.241, 2.756, 6.455], [0.924, 6.515, 10.121], [0.927, 3.18, 0.189], [6.236, 7.626, 8.831], [1.688, 0.096, 1.511], [9.724, 9.913, 1.674], [10.416, 11.152, 10.376], [9.297, 1.246, 7.765], [3.074, 9.378, 8.348], [7.316, 1.682, 3.127], [7.256, 9.476, 3.886], [5.986, 10.892, 7.069], [3.648, 4.943, 4.637], [5.875, 4.011, 10.062], [3.832, 5.343, 0.834], [5.232, 0.994, 0.824], [6.721, 6.203, 5.32], [10.412, 0.128, 4.331], [9.925, 4.848, 6.459], [6.184, 8.689, 1.039], [8.661, 2.234, 0.219], [7.437, 5.229, 1.814], [3.067, 8.576, 11.376], [2.022, 1.489, 4.65]]}}, "structure_relaxed_by_dft": {"cubic_cell_side_angstrom": 11.321, "positions_angstrom": {"Nb": [[1.689, 1.47, 8.358], [9.705, 8.353, 8.01]], "O": [[0.799, 7.735, 4.708], [2.397, 6.61, 0.011], [1.915, 8.375, 9.745], [1.627, 8.975, 6.993], [0.256, 6.217, 2.511], [4.097, 5.056, 2.665], [1.945, 1.137, 6.437], [9.624, 10.275, 8.527], [11.191, 10.72, 2.427], [4.438, 7.417, 0.911], [6.261, 9.812, 8.452], [9.082, 1.076, 3.135], [4.845, 6.409, 4.789], [7.293, 2.323, 4.818], [0.708, 11.109, 11.017], [5.334, 1.863, 2.394], [1.73, 5.849, 8.447], [5.346, 4.079, 5.504], [5.305, 2.108, 10.635], [2.459, 0.195, 3.299], [6.344, 8.324, 10.608], [5.261, 10.307, 0.917], [0.519, 10.389, 5.0], [10.549, 5.527, 4.815], [2.181, 9.486, 1.257], [0.961, 1.851, 1.618], [9.556, 0.335, 0.591], [10.971, 6.915, 0.078], [11.173, 0.924, 8.467], [9.864, 8.042, 2.078], [6.722, 11.203, 3.653], [4.147, 10.158, 6.877], [2.469, 3.19, 8.097], [6.845, 9.807, 5.778], [3.894, 9.733, 10.099], [9.185, 9.906, 3.801], [9.751, 6.26, 7.43], [9.001, 1.228, 9.718], [0.47, 4.72, 10.382], [9.273, 5.445, 1.509], [0.398, 4.222, 6.882], [7.649, 3.503, 10.559], [7.908, 3.132, 1.868], [6.084, 3.428, 8.203], [10.342, 8.725, 6.279], [7.72, 9.597, 1.798], [2.604, 11.269, 8.719], [9.908, 9.389, 11.105], [5.797, 4.729, 0.714], [5.099, 1.344, 6.418], [7.138, 6.96, 1.493], [4.007, 4.507, 10.417], [6.385, 6.854, 7.0], [6.156, 5.84, 9.516], [1.894, 5.468, 4.203], [10.253, 2.957, 0.37], [7.183, 0.947, 0.941], [3.057, 2.974, 4.378], [3.023, 5.006, 6.406], [1.508, 2.156, 10.213], [7.653, 7.511, 4.645], [11.042, 7.762, 9.027], [5.747, 8.679, 3.11], [8.065, 7.916, 8.652], [6.995, 5.099, 3.549], [3.251, 0.736, 0.71], [7.369, 0.974, 7.405], [9.426, 2.939, 7.29], [7.931, 4.681, 6.049], [9.659, 0.427, 5.984], [0.21, 1.74, 4.292], [4.279, 7.89, 8.387], [2.27, 4.198, 1.055]], "Si": [[0.561, 8.952, 5.746], [10.379, 6.614, 1.52], [1.892, 4.58, 7.454], [0.514, 6.258, 4.099]], "Ta": [[6.28, 2.762, 6.417], [0.909, 6.555, 10.014], [0.86, 3.241, 0.206], [6.156, 7.586, 8.804], [1.653, 0.113, 1.493], [9.613, 9.844, 1.643], [10.335, 11.046, 10.251], [9.267, 1.166, 7.691], [3.067, 9.366, 8.256], [7.199, 1.584, 3.101], [7.263, 9.321, 3.965], [5.93, 10.836, 7.014], [3.649, 4.907, 4.591], [5.805, 3.97, 10.008], [3.791, 5.345, 0.836], [5.154, 0.921, 0.774], [6.646, 6.062, 5.328], [10.367, 0.151, 4.24], [9.878, 4.79, 6.439], [6.137, 8.568, 1.131], [8.567, 2.169, 0.208], [7.404, 5.115, 1.799], [3.103, 8.571, 11.293], [2.029, 1.471, 4.61]]}}, "run_times": ["melt and quench on the learned potential PET-MAD-S 1.6 (with VASP's single points, to correct its pressure), 6 runs (96 to 103 atoms): 5,715 to 7,752 s each on 4 vCPUs (AMD EPYC).", "r²SCAN+rVV10 relaxation in VASP, 6 runs (96 to 103 atoms): 408 to 1,117 s each on 16 vCPUs (AMD EPYC, Intel Xeon).", "r²SCAN response to a field in VASP, 4 runs (99 to 103 atoms): 1,815 to 4,096 s each on 16 vCPUs (AMD EPYC, Intel Xeon).", "r²SCAN+rVV10 force constants in VASP, 4 runs (99 to 103 atoms): 750 to 915 s each on 16 vCPUs (AMD EPYC).", "r²SCAN+rVV10 elastic constants in VASP, 6 runs (96 to 103 atoms): 794 to 1,453 s each on 16 vCPUs (AMD EPYC, Intel Xeon).", "HSE06 levels in VASP, 4 runs (99 to 103 atoms): 266 to 405 s each on 16 vCPUs (AMD EPYC).", "r²SCAN optical spectrum in VASP, 4 runs (99 to 103 atoms): 951 to 1,160 s each on 16 vCPUs (AMD EPYC).", "r²SCAN response to a field in VASP (again, by damped steps, as the Born charges had missed their sum rule), 2 runs (99 to 103 atoms): 1,837 to 3,315 s each on 16 vCPUs (Intel Xeon)."]}